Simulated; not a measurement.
{"formula": "SrAgAuGa2", "space_group": "Imm2", "property": "plasma frequency and Fermi velocity", "method": {"name": "r²SCAN", "program": "The DFT code and BoltzTraP2 26.3.1", "known_error": "In our tests on 28 metals, its plasma frequencies missed the measured ones by 13% in the median and were mostly too high, most of all in the magnets Fe and FeSn, at 1.7 and 2.6 times the measured."}, "notes": ["BoltzTraP2 interpolated the bands from 787 irreducible k-points. The sums over the Fermi surface are at 300 K, without spin–orbit coupling. The plasma frequency is Drude's, unscreened. All electrons are taken to have one mean free path λ, which isn't calculated. Correlations that make electrons heavier are left out."], "structure": {"cell": {"a": 4.448, "b": 4.531, "c": 10.824}, "sites": [["Sr", "2a", 0, 0, 0], ["Ag", "2b", 0, 0.5, 0.2614], ["Au", "2a", 0, 0, 0.6078], ["Ga", "2a", 0, 0, 0.3731], ["Ga", "2b", 0, 0.5, 0.7435]], "relaxed_in": "r²SCAN", "starting_structure": "a calculated one from the Alexandria database"}, "values": {"plasma_frequency_eV": 5.1, "rms_fermi_velocity_1e5_m_per_s": 8.32, "resistivity_times_mean_free_path_1e-16_ohm_m2": 16.4, "lowest_plasma_frequency_eV": 4.8, "highest_plasma_frequency_eV": 5.39, "resistivity_times_mean_free_path_along_best_axis_1e-16_ohm_m2": 14.6, "resistivity_times_mean_free_path_along_worst_axis_1e-16_ohm_m2": 17.7}, "ground_state": {"method": "r²SCAN", "program": "dft", "energy_above_hull_meV_per_atom": 27, "magnetic_order": "none"}, "notes_on_the_results": {"notes": ["The plasma frequency is 5.39 eV along b, 5.09 along c and 4.80 along a, with a root mean square of 5.10. On their own k-mesh, these sums have 0.31 states per eV and atom at the Fermi level.", "The resistivity times λ is 14.6 × 10⁻¹⁶ Ω m² along b, 17.4 along a and 17.7 along c, with a harmonic mean of 16.4."]}, "run_times": {"this_property": ["r²SCAN single point with band energies, 4 runs (5 atoms, 432 k-points): from 23 s (bands at 132 k-points) to 43 s (bands at 320 k-points) on 4 vCPUs (AMD EPYC), summing to 2.3 min.", "r²SCAN single point with band energies (5 atoms, 432 k-points, bands at 787 k-points): 19 s on 16 vCPUs (Intel Xeon).", "BoltzTraP2, band interpolation and Boltzmann transport, 3 runs (5 atoms, 4 bands): from 8 s (322 irreducible k-points) to 11 s (787 irreducible k-points) on 4 vCPUs (AMD EPYC), summing to 28 s.", "Together these used 16 vCPU-minutes."]}}